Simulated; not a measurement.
{"title": "Os dissolved in V₂N", "series": ["Guests in V₂N, between the sites", "Guests in V₂N, on the N site", "Guests in V₂N, on the V site", "Os in conducting nitrides, between the sites", "Os in conducting nitrides, on a metal's site", "Os in conducting nitrides, on a non-metal's site"], "method": "Plane-wave PAW DFT in our DFT code, in a neutral periodic cell of the ideal crystal, of fixed size, at 0 K, with no zero-point energy or spin–orbit coupling. The learned potential PET-MAD-S 1.6 proposed starting structures, and gives none of the values. r²SCAN relaxed them with quicker settings: a 2×2×2 k-mesh, a smearing of 0.2 eV, coarser grids, larger cores for a host's late metals, and plane waves that fade out around 390 eV. r²SCAN's energies are single points at those structures, on a 6×6×6 mesh (interpolated from a coarser one) with that cutoff at 570 eV and a search for lower electronic and magnetic states, and are extrapolated from a smearing of 0.1 eV to none. PBEsol, RPBE and optB86b-vdW gave single points on the coarse mesh, with spin only where r²SCAN has moments and with those structures stretched to each one's own lattice, and take r²SCAN's correction for the mesh.", "definitions": "A solution energy is that of putting one guest atom in the crystal, and is positive where that costs energy. The guest comes from hexagonal close-packed Os. A removed host atom goes to a reservoir at either of two limits. Each is where the host meets that pure element (body-centred cubic V; N₂ gas) or, if that comes first, where the other element's vacancies cost nothing. Each method has its own limits, which are named as in r²SCAN. These are outer bounds, which ignore antisites, the host's other compounds and any that the guest would form. A relaxation volume is by how much the defect would swell the crystal at a fixed shape (which the bulk modulus also assumes), from the cell's pressure. The strain energy is roughly what that swelling would take off the solution energy, and hasn't been taken off. A route's highest saddle includes the making of any vacancy, and so is its activation energy in equilibrium, along its easiest direction. Routes and sites that aren't listed aren't compared, and may be lower.", "known_errors": "These solution energies haven't been checked against measurements. Interstitials' barriers in compounds haven't been checked against measurements. In compounds, activation energies were on average 51% off the measured ones, and 9 of 10 were too high. That misses our mark for the values. In tests, a final mesh 1.6 times as dense moved 9 solution energies by 0.03 eV on average (0.9% of their size, and 0.06 eV at most). Cells of twice the size moved 15 solution energies by 0.05 eV on average (1.4% of their size, and 0.19 eV at most). VASP in our DFT code's place moved 9 solution energies by 0.01 eV on average (0.3% of their size, and 0.03 eV at most).", "host": {"name": "V₂N", "structure": "ε-Fe₂N type, a hexagonal metal with half its octahedral holes filled", "space_group": "P-31m (162)", "r²SCAN lattice constants, Å": [4.876, 4.876, 4.515], "r²SCAN bulk modulus, GPa": 287, "supercell": "108 sites, at least 10.75 Å from their images", "formation energy, eV per atom": {"r²SCAN": -1.1, "PBEsol": -1.12, "RPBE": -0.85, "optB86b-vdW": -1.09}, "r²SCAN mean Bader charges, e": {"V": 0.89, "N": -1.79}, "r²SCAN chemical potentials, in eV from the pure elements'": {"V-rich": {"V": 0.0, "N": -3.29}, "N-rich": {"V": -1.64, "N": 0.0}}}, "sites": {"on the V site": {"solution energy, eV": {"against pure V": {"r²SCAN": 2.56, "PBEsol": 2.46, "RPBE": 2.38, "optB86b-vdW": 2.43}, "V-rich": {"r²SCAN": 2.56, "PBEsol": 2.46, "RPBE": 2.38, "optB86b-vdW": 2.43}, "N-rich": {"r²SCAN": 0.92, "PBEsol": 0.78, "RPBE": 1.11, "optB86b-vdW": 0.78}}, "agreement": "r²SCAN, PBEsol, RPBE and optB86b-vdW put its value against pure V from 2.38 to 2.56 eV, a spread of 7% of r²SCAN's value.", "in r²SCAN": {"guest's nearest atoms' distances, Å": {"N": [1.99, 2.07, 2.07]}, "guest's Bader charge, e": -0.37, "guest's Bader volume, Å³": 17.6, "guest's moment, μB": 0.0, "relaxation volume, Å³": 2.0, "those distances in the perfect crystal, Å": {"N": [1.98, 1.98, 1.98]}, "guest's distance from the site, Å": 0.07, "largest move of a host atom, Å": 0.07, "strain energy of the fixed cell, eV": 0.0, "atoms around the guest (x y z from it, Å)": "N -0.81 1.40 1.16; N -0.81 -1.48 -1.19; N 1.69 -0.04 -1.19; V -1.60 -0.07 2.23; V 0.86 1.35 2.23; V -2.41 1.36 0.00; V 0.03 2.77 0.00; V -2.38 -1.44 0.02; V 2.43 1.34 0.02; V 0.84 -1.45 2.24; V -1.61 -0.07 -2.31; V 0.86 1.36 -2.31; V 0.01 -2.86 -0.01; V 2.47 -1.43 -0.01; V 0.84 -1.45 -2.31; N -3.21 -0.06 -1.15; N 1.66 2.76 -1.15; N 1.65 -2.85 1.10"}}, "on the N site": {"solution energy, eV": {"against pure N": {"r²SCAN": 7.15, "PBEsol": 7.53, "RPBE": 6.3, "optB86b-vdW": 7.18}, "V-rich": {"r²SCAN": 3.86, "PBEsol": 4.16, "RPBE": 3.76, "optB86b-vdW": 3.9}, "N-rich": {"r²SCAN": 7.15, "PBEsol": 7.53, "RPBE": 6.3, "optB86b-vdW": 7.18}}, "agreement": "r²SCAN, PBEsol, RPBE and optB86b-vdW put its value against pure N from 6.30 to 7.53 eV, a spread of 17% of r²SCAN's value.", "in r²SCAN": {"guest's nearest atoms' distances, Å": {"V": [2.2, 2.2, 2.2, 2.63, 2.63, 2.63]}, "guest's Bader charge, e": -1.88, "guest's Bader volume, Å³": 21.0, "guest's moment, μB": 0.0, "relaxation volume, Å³": 15.1, "those distances in the perfect crystal, Å": {"V": [1.98, 1.98, 1.98, 1.98, 1.98, 1.98]}, "guest's distance from the site, Å": 0.95, "largest move of a host atom, Å": 0.57, "strain energy of the fixed cell, eV": 0.18, "atoms around the guest (x y z from it, Å)": "V -1.10 -1.91 0.06; V 2.20 0.00 0.06; V -1.10 1.91 0.06; V 0.83 -1.44 -2.04; V -1.66 0.00 -2.04; V 0.83 1.44 -2.04; V 0.82 -1.42 2.39; V -1.64 0.00 2.39; V 0.82 1.42 2.39; N 2.52 -1.44 1.32; N -0.01 -2.90 1.32; N -2.51 -1.46 1.32; N -2.51 1.47 1.32; N 2.52 1.44 1.32; N -0.01 2.90 1.32; V 1.61 -2.79 0.18; V -3.23 0.00 0.18; V 1.61 2.79 0.18", "each Wyckoff site's energy over the lowest, with the quicker settings, eV": [["1a", 0.0], ["2d", 0.69]]}}, "added, as an interstitial": {"solution energy, eV": {"r²SCAN": 5.45, "PBEsol": 5.62, "RPBE": 5.2, "optB86b-vdW": 5.31}, "agreement": "r²SCAN, PBEsol, RPBE and optB86b-vdW put it from 5.20 to 5.62 eV, a spread of 8% of r²SCAN's value.", "in r²SCAN": {"form": "The guest lies off the sites, 1.17 Å from the nearest. Empty or shared site: N (1.2 Å from the guest). An atom of N (3.3 Å from the guest) lies off the sites, 1.95 Å from an atom of V.", "guest's nearest atoms' distances, Å": {"V": [2.17, 2.2, 2.21, 2.67, 2.69, 2.71, 2.77, 2.77, 2.8]}, "guest's Bader charge, e": -1.74, "guest's Bader volume, Å³": 20.3, "guest's moment, μB": 0.0, "relaxation volume, Å³": 19.6, "atoms around the guest (x y z from it, Å)": "V 2.16 -0.18 0.13; V -1.34 1.73 -0.13; V -1.23 -1.83 0.12; V 0.70 1.35 -2.19; V 0.74 1.34 2.21; V 0.74 -1.44 -2.17; V -1.70 -0.08 -2.18; V 0.75 -1.48 2.22; V -1.73 -0.07 2.20; N -0.09 2.84 -1.13; N 2.46 1.40 1.21; N 2.47 -1.55 -1.14; V 1.56 2.73 0.01; N -0.08 -2.97 1.19; N -2.65 1.37 1.22; N -2.63 -1.50 -1.13; N -0.09 -0.07 3.28; V 1.53 -2.91 0.00; N -0.08 -0.07 -3.35; V -3.41 -0.04 0.01", "strain energy of the fixed cell, eV": 0.31}}}, "compared": {"V-rich": {"lowest of these sites": {"r²SCAN": "V site", "PBEsol": "V site", "RPBE": "V site", "optB86b-vdW": "V site"}, "each route's highest saddle over the guest on its lowest site, eV": {"as an interstitial": {"r²SCAN": 5.2, "PBEsol": 5.32, "RPBE": 5.07, "optB86b-vdW": 5.01}, "by V vacancies": {"r²SCAN": 5.17, "PBEsol": 5.58, "RPBE": 4.81, "optB86b-vdW": 5.28}}, "lowest of these routes": {"r²SCAN": "by V vacancies", "PBEsol": "as an interstitial", "RPBE": "by V vacancies", "optB86b-vdW": "as an interstitial"}}, "N-rich": {"lowest of these sites": {"r²SCAN": "V site", "PBEsol": "V site", "RPBE": "V site", "optB86b-vdW": "V site"}, "each route's highest saddle over the guest on its lowest site, eV": {"as an interstitial": {"r²SCAN": 6.84, "PBEsol": 7.01, "RPBE": 6.34, "optB86b-vdW": 6.65}, "by V vacancies": {"r²SCAN": 3.53, "PBEsol": 3.9, "RPBE": 3.53, "optB86b-vdW": 3.64}}, "lowest of these routes": {"r²SCAN": "by V vacancies", "PBEsol": "by V vacancies", "RPBE": "by V vacancies", "optB86b-vdW": "by V vacancies"}}}, "run_times": ["r²SCAN relaxation of the perfect supercell, in our DFT code (108 atoms): 55 s on 16 vCPUs (AMD EPYC).", "r²SCAN single points at the full cutoff, on the fine mesh with a search for lower electronic states, and on the coarse mesh, in our DFT code, 9 runs (108 to 109 atoms): 37 to 57 s each on one H100.", "single points in PBEsol, RPBE, optB86b-vdW, in our DFT code, 4 runs (108 to 109 atoms): 10 to 33 s each on one H100.", "relaxations of a reference crystal or molecule in each functional, in our DFT code, 8 runs (1 to 9 atoms): 5 to 78 s each on 8 vCPUs (AMD EPYC, AMD EPYC 9755).", "a search for single sites' forms with the learned potential PET-MAD-S 1.6, which only proposes structures, 2 runs (108 atoms): 109 to 267 s each on 4 vCPUs (AMD EPYC).", "r²SCAN relaxations of one site, in our DFT code, 2 runs (108 atoms): 372 to 516 s each on 8 vCPUs (AMD EPYC 9755).", "a search for forms and paths with the learned potential PET-MAD-S 1.6, which only proposes structures (109 atoms): 1,331 s on 8 vCPUs (Intel Xeon).", "a stretch of the search for the lowest path, which is many r²SCAN relaxations and elastic bands, in our DFT code (109 atoms): 795 s on one H100."]}